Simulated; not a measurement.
{"material": "amorphous Hf₄₇Si₃₁Zr₂₂ oxide", "nominal_atomic_percent": {"Hf": 15.67, "O": 66.67, "Si": 10.33, "Zr": 7.33}, "how_its_cells_were_made": "The learned potential PET-MAD-S 1.6 cooled 6 melts of about 100 atoms (starting temperature 4000 to 4500 K) at 87 to 99 K/ps, with its pressure corrected to DFT's, to 45% of their starting temperature, and then to 300 K in a few ps. VASP, in r²SCAN+rVV10 without spin, then relaxed each glass's atoms and volume at 0 K. Springs kept the hot anions from pairing. So fast a quench leaves more disorder than a real glass has, and the composition may really crystallise or unmix.", "cell": "Number 1 of 6. One cell's values scatter about the glass's.", "atoms_in_the_cell": {"Hf": 16, "O": 66, "Si": 10, "Zr": 7}, "structure": {"method": "A learned potential's quench, last relaxed in r²SCAN+rVV10 by our DFT code.", "cubic_cell_side_angstrom": 10.791, "positions_angstrom": {"Hf": [[0.14, 6.0, 8.34], [3.55, 6.72, 8.91], [0.4, 9.16, 8.09], [8.9, 2.32, 3.78], [8.61, 3.89, 6.66], [3.08, 4.55, 6.61], [4.69, 0.99, 10.29], [3.74, 3.2, 3.55], [6.53, 4.53, 3.94], [5.48, 8.75, 10.17], [2.93, 3.51, 9.7], [6.0, 4.7, 9.34], [1.58, 7.37, 5.14], [1.97, 8.45, 0.46], [4.95, 6.06, 1.16], [1.44, 2.1, 1.72]], "O": [[5.45, 8.12, 5.86], [3.7, 10.55, 5.64], [1.45, 3.84, 0.41], [9.81, 7.66, 8.87], [7.6, 5.54, 5.39], [4.41, 8.55, 8.39], [4.46, 4.97, 7.99], [0.12, 6.9, 3.7], [4.0, 10.01, 10.77], [3.35, 2.84, 5.47], [3.97, 0.6, 8.1], [9.1, 0.12, 10.18], [9.92, 9.36, 3.29], [6.5, 4.85, 0.62], [2.83, 1.81, 10.77], [1.26, 0.68, 3.58], [0.25, 0.63, 1.18], [8.71, 8.05, 5.36], [6.38, 6.38, 3.06], [5.6, 6.69, 9.59], [10.6, 5.61, 10.31], [10.04, 3.5, 5.11], [1.21, 10.73, 7.2], [5.68, 2.55, 3.4], [1.94, 6.4, 1.12], [0.1, 8.18, 1.2], [8.09, 4.02, 2.74], [7.1, 8.98, 3.42], [3.42, 7.57, 4.27], [7.21, 4.23, 7.92], [1.56, 5.26, 5.3], [8.07, 6.03, 9.88], [0.71, 7.55, 6.9], [3.83, 7.57, 0.12], [10.48, 2.76, 2.68], [0.15, 1.78, 9.59], [6.2, 7.88, 1.17], [4.74, 5.34, 5.23], [7.59, 0.81, 3.28], [1.2, 9.34, 4.78], [4.59, 4.75, 2.65], [8.92, 3.29, 10.46], [4.94, 2.91, 9.58], [5.11, 10.71, 3.29], [3.24, 1.56, 2.58], [9.57, 5.82, 6.74], [8.71, 1.96, 8.06], [10.22, 3.96, 8.19], [3.24, 6.8, 6.63], [8.67, 7.24, 2.17], [1.71, 7.68, 9.24], [7.52, 3.02, 5.16], [0.83, 9.96, 9.96], [3.89, 5.09, 10.5], [6.05, 10.62, 9.13], [1.92, 3.81, 2.99], [9.73, 0.48, 4.79], [2.01, 5.25, 8.42], [10.43, 5.18, 1.87], [2.53, 9.25, 2.18], [6.96, 10.47, 6.47], [7.54, 7.19, 7.55], [9.42, 9.84, 7.47], [2.46, 2.93, 7.81], [7.53, 8.75, 9.58], [5.93, 1.19, 1.09]], "Si": [[6.06, 1.08, 2.69], [10.66, 0.39, 10.46], [4.42, 6.98, 5.43], [0.17, 10.4, 4.1], [9.7, 2.73, 9.13], [8.21, 7.4, 9.03], [10.16, 7.88, 2.57], [0.84, 5.34, 0.74], [7.12, 7.71, 2.5], [8.31, 6.76, 6.21]], "Zr": [[8.63, 4.92, 0.72], [8.07, 9.88, 4.87], [0.28, 4.59, 3.78], [5.06, 9.86, 7.02], [3.17, 10.38, 3.56], [2.66, 1.16, 6.82], [8.05, 10.75, 8.5]]}}, "density": {"method": "The volume that VASP's r²SCAN+rVV10 gave after the learned potential's quench.", "known_error": "It was 4% from the measured density (root mean square) in 45 oxide glasses and dense films.", "g_per_cm3": 6.38}, "thermal_conductivity": {"method": "Calculated by the harmonic theory of Allen and Feldman, in r²SCAN+rVV10 without spin, by our plane-wave PAW DFT code. That relaxed the cell's atoms again at its volume, to 0.003 eV/Å, and found its force constants by perturbation theory, at 500 eV and Γ. They were interpolated to 4×4×4 wavevectors, with the long-ranged forces of the Born charges. A mode's diffusivity sums its couplings to the others by the heat flux, and we gave that sum's delta function a Gaussian's standard deviation of 1.2 meV, which is four spacings of the lower half of the modes. The modes have Bose–Einstein statistics, and the structure is frozen at every temperature. Anharmonicity, the long free paths of sound waves, any electrons' heat and a film's interfaces are left out.", "known_error": "It usually reads low, and it failed its check on films. For about 55 bulk oxide glasses at room temperature, it gave a median 0.8 of the measured value, and 0.65 to 1.1 for eight in ten. About a quarter of those were measured as diffusivities, which we multiplied by our own heat capacities. For 19 oxide and nitride films the median was 0.8 too, but that range was 0.5 to 1.6, and it predicted the changes between one laboratory's films no better than assuming none. In–Zn and In–Ga–Zn oxides read 0.45 to 0.75, and no oxide of Hf or Zr could be checked. Other temperatures are nearly unchecked, and the cold values can be much lower still, as Si₃N₄'s was at 100 K.", "at_300_k_w_per_m_k": 0.739, "along_x_y_and_z_at_300_k_w_per_m_k": [0.718, 0.791, 0.707], "by_temperature_w_per_m_k": {"100 K": 0.362, "150 K": 0.502, "200 K": 0.606, "250 K": 0.682, "300 K": 0.739, "400 K": 0.813, "500 K": 0.856, "600 K": 0.883}}, "dielectric_response": {"method": "Perturbation theory in r²SCAN+rVV10 by our DFT code, on a shifted 2×2×2 mesh, with the ions' part from the harmonic modes at Γ. One soft mode can dominate that part in a cell.", "known_error": "These weren't themselves checked against measurements. In 356 oxide cells both constants were a median 2% above those of a method in VASP, whose static constant erred by about 25% against measured oxides. That one was 1.6 to 1.8 times too high for five of nine films with much La or Zr, and only 0.4 to 0.6 of the four highest measured constants, those of Nb₂O₅, SrTa₂O₆, LaLuO₃ and a bismuth borate.", "electronic_dielectric_constant": 3.73, "static_dielectric_constant": 13.8, "mean_born_charges_e": {"Hf": 4.89, "O": -2.24, "Si": 3.52, "Zr": 4.9}}, "run_times": ["r²SCAN+rVV10 relaxation, perturbation theory with a field and Allen–Feldman sums in our DFT code (99 atoms): 639 s on 16 vCPUs (AMD EPYC)."]}